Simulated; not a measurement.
{"formula": "VRuRh6", "space_group": "P4/mmm", "property": "plasma frequency and Fermi velocity", "method": {"name": "r²SCAN", "program": "The DFT code and BoltzTraP2 26.3.1", "known_error": "In our tests on 28 metals, its plasma frequencies missed the measured ones by 13% in the median and were mostly too high, most of all in the magnets Fe and FeSn, at 1.7 and 2.6 times the measured."}, "notes": ["BoltzTraP2 interpolated the bands from 2964 irreducible k-points. The sums over the Fermi surface are at 300 K, without spin–orbit coupling. The plasma frequency is Drude's, unscreened. All electrons are taken to have one mean free path λ, which isn't calculated. Correlations that make electrons heavier are left out.", "These are the figures of the magnetic order that is given, and can change much with that order.", "The remaining notes are on the crystal's structure and ground state.", "r²SCAN can give a metal moments that are too large, or that the real one lacks, and can choose the wrong order."], "caution": "The crystal's structure or ground state is in some doubt; see the notes after the results.", "structure": {"cell": {"a": 5.364, "c": 3.794}, "sites": [["V", "1a", 0, 0, 0], ["Ru", "1c", 0.5, 0.5, 0], ["Rh", "2f", 0, 0.5, 0], ["Rh", "4k", 0.2484, 0.2484, 0.5]], "relaxed_in": "r²SCAN", "starting_structure": "a calculated one from the Alexandria database"}, "values": {"plasma_frequency_eV": 5.73, "rms_fermi_velocity_1e5_m_per_s": 4.41, "resistivity_times_mean_free_path_1e-16_ohm_m2": 7.27, "lowest_plasma_frequency_eV": 5.44, "highest_plasma_frequency_eV": 5.87, "resistivity_times_mean_free_path_along_best_axis_1e-16_ohm_m2": 7.07, "resistivity_times_mean_free_path_along_worst_axis_1e-16_ohm_m2": 7.69, "spin_polarisation_of_current_percent": 16}, "ground_state": {"method": "r²SCAN", "program": "dft", "energy_above_hull_meV_per_atom": 59, "magnetic_order": "ferromagnetic"}, "notes_on_the_results": {"notes": ["The plasma frequency is 5.87 eV in the ab plane and 5.44 along c, with a root mean square of 5.73.", "The resistivity times λ is 7.07 × 10⁻¹⁶ Ω m² in the ab plane and 7.69 along c, with a harmonic mean of 7.27.", "The mean plasma frequency is 4.37 eV for the majority spin and 3.70 eV for the minority spin, which add in squares. In these sums the two spins have 0.54 and 0.34 states per eV and atom, with root-mean-square velocities of 4.30 and 4.59 × 10⁵ m/s. With one relaxation time, the current's spin polarisation is 16%, in favour of the majority spin.", "The remaining notes are on the crystal's structure and ground state.", "The ground state leaves out spin–orbit coupling, which is strong on Ru, and can change or remove the moments, and with them the order and any gap."]}, "run_times": {"this_property": ["r²SCAN single point with band energies, 16 runs (8 atoms, 1,024 k-points, spin-polarised): from 18 s (bands at 80 k-points) to 37 s (bands at 320 k-points) on 16 vCPUs, summing to 6.6 min.", "BoltzTraP2, band interpolation and Boltzmann transport, 5 runs (8 atoms): from 8 s (22 bands, 80 irreducible k-points) to 88 s (23 bands, 2,964 irreducible k-points) on 4 vCPUs (AMD EPYC), summing to 2.3 min.", "Together these used 1.9 vCPU-hours."]}}